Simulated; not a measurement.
{"formula": "Ti2CS", "space_group": "P6_3/mmc", "property": "the elastic constants, and the bulk, shear and Young's moduli, in HSE06", "method": {"name": "small strains in HSE06, starting from the crystal as relaxed in HSE06", "program": "dft", "run_in": "HSE06", "as_run": ["The DFT code strained the relaxed crystal in HSE06. Its stresses are corrected for a coarse k-mesh by runs of r²SCAN. r²SCAN has next to no gap there, so that correction is rough."], "in_general": "The crystal is relaxed in HSE06, with D3 dispersion if its ground state is in HSE06+D3 or has layers, chains or molecules, and strained slightly along each independent direction, in its magnetic order. Each cell's atoms are relaxed on a coarse k-mesh, and r²SCAN's change of stress on a fine one corrects for that, except in magnetic, correlated or nearly gapless insulators. The moduli are Hill's means at 0 K. The DFT code relaxes the crystal and each strained cell's atoms, and gives the stresses. Our own scripts combine them and fit the constants."}, "caution": "Some of these results are doubtful; see the notes after them.", "values": {"bulk_modulus_in_HSE06_in_GPa": 199, "shear_modulus_in_HSE06_in_GPa": 147, "Young's_modulus_in_HSE06_in_GPa": 355}, "structure": {"cell": {"a": 3.176, "c": 11.176}, "sites": [["Ti", "4f", "1/3", "2/3", 0.599], ["C", "2a", 0, 0, 0], ["S", "2c", "1/3", "2/3", 0.25]], "relaxed_in": "HSE06", "starting_structure": "a measured one from the Crystallography Open Database"}, "notes_on_the_results": {"notes": ["The DFT code strained the relaxed crystal in HSE06. Its stresses are corrected for a coarse k-mesh by runs of r²SCAN. r²SCAN has next to no gap there, so that correction is rough.", "Elastic constants in GPa (atoms relaxed under strains of about 2%, x along a and y in the plane of a and b): C₁₁ = 367, C₁₂ = 113, C₁₃ = 109, C₃₃ = 400, C₄₄ = 175.", "A polycrystal, by Hill's mean: bulk modulus 199 GPa, shear modulus 147 GPa, Young's modulus 355 GPa, Poisson's ratio 0.20.", "With 243 k-points on the coarse mesh in place of 192, the bulk and shear moduli are 200 and 148 GPa, and single strains' stiffnesses move by up to 1%.", "Held at the hybrid's lattice and not its own, and with its atoms relaxed, r²SCAN gives a bulk modulus of 206 GPa and a shear modulus of 149 GPa."], "on_the_method": {"caveats": ["With 243 k-points on the coarse mesh in place of 192, the bulk and shear moduli are 200 and 148 GPa, and single strains' stiffnesses move by up to 1%."]}}, "run_times": {"this_calculation": ["r²SCAN relaxation in a fixed cell for the elastic constants, 5 runs (8 atoms, 2,646 k-points): from 11 s (3 steps) to 92 s (4 steps) on 16 vCPUs, summing to 3.0 min.", "HSE06 relaxation in a fixed cell for the elastic constants, 4 runs (8 atoms, 192 k-points, 4 steps): 48 s to 2.2 min each on 16 vCPUs (AMD EPYC), summing to 5.6 min.", "r²SCAN single point for the elastic constants, 10 runs (8 atoms): from 2 s (243 k-points) to 23 s (2,646 k-points) on 4 vCPUs, summing to 84 s.", "r²SCAN single point for the elastic constants, 2 runs (8 atoms, 2,646 k-points): 13 to 19 s each on 16 vCPUs.", "HSE06 single point for the elastic constants, 4 runs (8 atoms, 243 k-points): 23 s to 1.9 min each on 16 vCPUs, summing to 4.3 min.", "Together these used 3.7 vCPU-hours."]}}